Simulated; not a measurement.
{"fragment": "CHC", "formula": "C2H", "covered_by": "CN*, 4 in the cell, or 3.9 a nm²", "face": "Ru(0001)", "about": "Part of a network of reactions for the thermal atomic layer deposition of Ru on itself. The slab was cut from the crystal at rev-vdW-DF2's lattice (a = 2.711, c = 4.276 Å), and is 6.4 Å thick, with its lowest 50% of atoms held. In rev-vdW-DF2's tests of this slab with Cl, CO and an adatom, a finer k-mesh than the energies' moved an energy of adsorption by up to 0.01 eV (0.5%), a wider cell (where the site was the same) by 0.01 eV (0.6%), and more held layers by 0.07 eV (3.3%), where the percentages are of those energies' mean size.", "method": "Plane-wave PAW DFT in our DFT code. rev-vdW-DF2 made the structures and vibrations, from starts that learned potentials proposed, and r²SCAN+rVV10, optB88-vdW and RPBE are single points on those structures. optB88-vdW is close kin to rev-vdW-DF2, so their agreement shows little. RPBE has no dispersion, so it binds large fragments too weakly, to the slab and to each other. A star marks what is adsorbed. Energies are electronic, with no zero-point energy unless they say so. PET-MAD ran with D3 dispersion. The slab is Ru64, with its lowest 32 atoms held, in a cell of 1.02 nm² by 22.5 Å, with a dipole correction. Its k-mesh is 2×2 shifted for structures and 3×3 shifted for energies, which are extrapolated from a Gaussian smearing of 0.2 eV. Each energy had a search for lower electronic states. rev-vdW-DF2's also tested for a magnet, and the other methods have spin only where it found one. In a bond or a structure the slab's atoms are marked (s) and the layer's (l), and z is from the slab's highest atom under the layer alone. Atoms count as bonded within 1.22 times the sum of their covalent radii plus 0.1 Å, and hollows of different stacking aren't told apart. Wavenumbers are with the slab held still, so by the reduced mass the stretch of a bond to one of its atoms is too low, by up to about half where that atom is much the lighter. The layer is held still too, so the stretch of a heavy atom's bond to one of its light atoms can be several times too low. The layer's copies are spectators, and whatever the equation names is added to them. Every structure has that same count, which stay whole on the slab but are arranged anew, and its energy is taken against the layer alone, as its own search arranged it, which needn't be the lowest way. What is added can squeeze the spectators into the rest of a small cell, which can cost more than on a wide face at this coverage. Only a metal atom that is added, bare or in a complex, may bond to spectators, and not if one of its ligands is their like. Any other bond to one counts as another species, and so as another step. Whether such a layer would form, or last at a process's temperature, isn't tested here.", "the_layer_alone_in_rev-vdW-DF2": {"copies_by_their_bonds": {"C to 3 Ru; N to 2 Ru": 4}}, "known_errors": ["Against 9 binding energies of H, O and small molecules on Ru, Rh and Ir, derived from measurements, the mean absolute error was 0.33 eV (29% of the mean size) in rev-vdW-DF2, 0.49 (43%) in r²SCAN+rVV10, 0.33 (29%) in optB88-vdW and 0.29 (25%) in RPBE. In rev-vdW-DF2, all of them were too strong. RPBE's error is mostly that of NH₃ and two alkanes, which it binds too weakly or not at all. In rev-vdW-DF2, 7 differences between them of over 0.2 eV (0.61 on average) were 25% off, and 100% had the right sign. So rev-vdW-DF2 missed our pass mark (0.2 eV and 25%, with differences under 50% off and 85% right in sign). Trends between faces are barely tested. No measured case had a halogen, a precursor or a large ligand, or was on Mo or a compound.", "That check is of clean faces. Among spectators only two values were checked, water's binding among O on Ru and CO's barrier to burning among O on Rh (with 0.44 of a layer, against the measured 0.5), and the mean absolute error was 0.18 eV (20% of the mean size) in rev-vdW-DF2, 0.33 (37%) in r²SCAN+rVV10, 0.18 (21%) in optB88-vdW and 0.27 (30%) in RPBE. These are too few for a pass.", "A lower arrangement may exist. A fragment that is no step's reactant has seldom had such a start.", "Of 161 random states and tops on covered faces, a search twice as long from another seed found one lower by over 0.1 eV for 29 (18%), by 1.12 eV at most, and only a higher one for 25. It found one for 1 of the 2 that had none.", "In 14 random cases with no spin in the narrower cells, VASP's r²SCAN+rVV10 gave the saddles' heights over their two ends within 0.008 eV of this program's on average (1.0% of their mean size), and 0.04 eV at worst."], "search": "The learned potential PET-MAD relaxed 56 starts, and then 32 changes to the lowest. Some were set aside, as it bonded to a spectator (4 starts). Another learned potential relaxed the lowest again. DFT relaxed 5 of the proposed structures.", "reaction": "2 CH4(g) → CHC* + 3.5 H2(g)", "its_energy_eV": {"covered": {"rev-vdW-DF2": 2.4, "r²SCAN+rVV10": 2.61, "optB88-vdW": 2.49, "RPBE": 3.21, "range": "0.81 eV, 30% of their mean size (0.21 eV without RPBE)", "signs": "agree"}, "clean": {"rev-vdW-DF2": 1.84, "r²SCAN+rVV10": 1.99, "optB88-vdW": 1.96, "RPBE": 2.58}}, "rise_from_the_clean_face_eV": {"rev-vdW-DF2": 0.56, "r²SCAN+rVV10": 0.62, "optB88-vdW": 0.52, "RPBE": 0.63, "range": "0.11 eV, 19% of their mean size (0.10 eV without RPBE)", "signs": "agree"}, "in_rev-vdW-DF2": {"bonded": "C to 3 Ru (×2)", "bonded_on_the_clean_face": "C to 3 Ru (×2)", "bonds_to_the_slab_Å": {"C1–Ru(s)": [1.98, 1.99, 2.05], "C2–Ru(s)": [2.18, 2.24, 2.3]}, "own_bonds_Å": {"C1–C2": 1.4, "C2–H3": 1.09}, "bader_charge_e": -0.67, "bader_charges_e": {"C1": -0.49, "C2": -0.3, "H3": 0.12}, "work_function_eV": {"the_layer_alone": 6.03, "with_it": 5.83}, "wavenumbers_cm-1": "200 333 442 463 563 751 963 1234 3060", "to_the_nearest_spectators_Å": ["C1–C(l) 3.03", "C2–C(l) 3.11", "C1–C(l) 3.86"], "structure_Å": "C1 0.00 0.00 1.17; C2 -0.11 -1.32 1.62; H3 -0.16 -1.64 2.67; Ru(s) -1.48 -0.72 -0.05; Ru(s) 1.39 -0.76 -0.03; Ru(s) -0.07 1.71 0.16; Ru(s) -0.07 -2.92 0.15; C(l) -1.80 2.42 1.45; C(l) -0.07 -4.42 1.42; C(l) 3.70 1.03 1.48"}, "run_times": ["a search for a fragment's layers with the learned potential PET-MAD (92 atoms): 2,597 s on 16 vCPUs (AMD EPYC).", "anneals by molecular dynamics, and relaxations with a learned potential, and not DFT (72 atoms): 76 s on one shared H100.", "relaxations with a learned potential, and not DFT, 2 runs (72 to 75 atoms): 1 to 2 s each on one shared H100.", "rev-vdW-DF2 relaxation of a slab in our DFT code, 10 runs (72 to 75 atoms): 41 to 148 s each on 16 vCPUs (AMD EPYC, Intel Xeon).", "rev-vdW-DF2 single point on a slab in our DFT code, with a search for lower electronic states, 3 runs (72 to 75 atoms): 35 to 298 s each on 16 vCPUs (AMD EPYC, Intel Xeon).", "a search for a fragment's poses with the learned potential PET-MAD (67 atoms): 72 s on 16 vCPUs (AMD EPYC).", "a search for a fragment's poses among spectators with the learned potential PET-MAD (75 atoms): 253 s on 16 vCPUs (Intel Xeon).", "r²SCAN+rVV10 single point on a slab in our DFT code, with a search for lower electronic states, 2 runs (72 to 75 atoms): 113 to 216 s each on 16 vCPUs (AMD EPYC, Intel Xeon).", "optB88-vdW single point on a slab in our DFT code, with a search for lower electronic states, 2 runs (72 to 75 atoms): 60 to 72 s each on 16 vCPUs (AMD EPYC, Intel Xeon).", "RPBE single point on a slab in our DFT code, with a search for lower electronic states, 2 runs (72 to 75 atoms): 32 to 60 s each on 16 vCPUs (AMD EPYC, Intel Xeon).", "rev-vdW-DF2 force constants of an adsorbate by finite differences in our DFT code (75 atoms): 513 s on 16 vCPUs (AMD EPYC)."]}